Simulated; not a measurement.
{"formula": "Ce3Pt3InSn2", "space_group": "Amm2", "property": "Mössbauer parameters", "of": {"nucleus": "119Sn"}, "method": {"name": "r²SCAN", "program": "dft", "known_error": "In our tests its isomer shifts missed 27 measured ones by 0.12 mm/s on average, and its splittings were typically a quarter off, and too large for tin(II)."}, "notes": ["The parameters are for atoms at rest. Velocities are for the γ ray of 23.87 keV. The splitting has the sign of eQVzz, for the excited level's tabulated quadrupole moment Q of −132 mb (Stone, IAEA, INDC(NDS)-0833, 2021).", "The hyperfine field rests on the calculated magnetic order, leaves out its orbital and dipolar parts, and isn't given as a value. At Sb in Pd₂MnSb it was 15% too large (Phys. Rev. C 13, OSTI 7362589).", "The isomer shift is against CaSnO₃ or SnO₂, from the density at the nucleus by a straight line that is fitted to the measured shifts of 27 sites. How well it ranks similar crystals hasn't been tested.", "Spin–orbit coupling is left out, which can move the gradients at and beside Ce, Pt, In and Sn. In our tests it moved some heavy elements' by next to nothing, and Bi's in Bi₂Se₃ by over half.", "The gradients are those of the magnetic state, whose order, uneven filling of the orbitals or slight distortion can give a site a gradient or an asymmetry that the structure's symmetry forbids.", "The remaining notes are on the crystal's structure and ground state.", "r²SCAN leaves the 4f electron of trivalent Ce at the Fermi level, which can make an insulator a metal. A partly filled 4f shell has several states in r²SCAN, and a calculation can end in one that is up to 0.1 eV per atom above the lowest.", "r²SCAN can give a metal moments that are too large, or that the real one lacks, and can choose the wrong order."], "caution": "The crystal's structure or ground state is in some doubt; see the notes after the results.", "values": {"sites": {"Sn": {"isomer_shift_mm_per_s": 1.77, "quadrupole_splitting_mm_per_s": -0.77, "Vzz_1e21_V_per_m2": 9.0, "asymmetry": 0.42, "Vzz_axis": "at 48° to its shortest bond (to Pt)", "contact_hyperfine_field_T": null}}}, "structure": {"cell": {"a": 4.156, "b": 13.166, "c": 7.608}, "sites": [["Ce", "2a", 0, 0, 0], ["Ce", "4d", 0, 0.2069, 0.375], ["Pt", "2a", 0, 0, 0.5884], ["Pt", "4e", 0.5, 0.1664, 0.0827], ["In", "2b", 0.5, 0, 0.3339], ["Sn", "4e", 0.5, 0.1248, 0.7062]], "relaxed_in": "r²SCAN", "starting_structure": "a calculated one from the Open Quantum Materials Database"}, "ground_state": {"method": "r²SCAN", "program": "dft", "energy_above_hull_meV_per_atom": 0, "magnetic_order": "antiferromagnetic", "kind_of_order_is_decided_in_this_method": false}, "notes_on_the_results": {"notes": ["At Sn the calculation gives a contact hyperfine field of zero.", "By Löwdin's projections, Sn's valence shell holds 1.36 s and 2.86 p electrons, of which the p orbital along the axis of Vzz holds 0.87 electrons, and the two across it 1.00 each on average. These counts move charge from anions to cations, so they compare only between sites with like neighbours, and to about 0.03 electron. In our tests an imbalance of under 0.2 electron followed the gradient poorly. In a few test crystals an s electron was worth about +3.6 mm/s of shift, and a p electron −0.4.", "The remaining notes are on the crystal's structure and ground state.", "The magnetic order is undecided, since the lowest states are too close to rank with confidence.", "Spin–orbit coupling takes the ground state's density of states at the Fermi level from 0.79 to 0.99 per eV per atom. So large a change may come from a sharp peak, and is then unreliable."]}, "run_times": {"this_property": ["r²SCAN single point with electric field gradients, 2 runs (18 atoms, spin-polarised): 2.8 min (240 k-points) and 5.4 min (480 k-points) on 16 vCPUs (AMD EPYC).", "r²SCAN single point (18 atoms, 240 k-points, spin-polarised): 6.5 min on 16 vCPUs (Intel Xeon).", "Together these used 3.9 vCPU-hours."]}}